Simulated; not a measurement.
{"property": "formation energy and charge levels of a defect in a 2D semiconductor or insulator", "host": "monolayer antimonene (buckled honeycomb)", "formula": "Sb", "defect": "C on a site of Sb", "symbol": "C_Sb", "series": ["Atoms on a site of Sb, in monolayer antimonene, with what is put in changing", "Monolayers with C on the site of an atom, with the host changing"], "method": "Plane-wave PAW DFT in our DFT code, on a free-standing monolayer that repeats only in its plane, with no symmetry and no vibrations. r²SCAN+rVV10 made 71 rough relaxations in a cell of 24 sites at one k-point, from different sites, remade bonds, random moves and net spins, and from the lowest neutral shapes among 120 relaxations in the learned potential PET-MAD and in another. r²SCAN+rVV10 relaxed the lowest few at each charge in the main cell of 72 sites at Γ, and HSE06, which has no dispersion here, relaxed the lowest few of those, and each charge's shape at the next. r²SCAN+rVV10 also tried HSE06's lowest. rev-vdW-DF2 relaxed only r²SCAN+rVV10's lowest, or failing that HSE06's. Each of these three functionals has its own lattice, which is held. Forces were brought under 0.025 eV/Å. The charges from −2 to +2 were tried. The screened hybrid is a single point on HSE06's structure. It is r²SCAN with a share of exact exchange that follows the sheet's calculated screening, from 7% at short range to 100% at long range. Spin–orbit coupling is only in the values that name it, which are single points with any moment along the normal. Each listed charge's lowest state in the main cell was tested by our DFT code's search for lower electronic states. A charged cell is corrected to a lone defect by our own form of the dielectric-slab correction (after Komsa and others, Phys. Rev. X 4, 031044), with r²SCAN+rVV10's static polarisabilities and the far atoms' potentials.", "lab_check_and_known_error": "This kind missed its lab check for levels, sites and ionisation energies, and passed it for the type of doping. The levels were measured by tunnelling in Mo and W dichalcogenides on substrates, while these sheets are free, and are themselves uncertain by 0.1 to 0.35 eV. With spin–orbit shifts added, HSE06's one-electron levels missed 21 measured depths by 0.30 eV on average (14% of the gap, against a mark of 10%), mostly by being shallower, and ordered 87% of clearly different pairs rightly. Its charge transition levels missed 12 by 0.29 eV (15%), the screened hybrid's by 0.27 (14%), and both ordered only 55% rightly. HSE06 had the measured type of doping in 24 of 26 cases, and the site, shape or spin in 10 of 14, some of them measured on thicker crystals, and two hosts' ionisation energies missed by 3% on average. Before doubtful measurements were set aside those were 25 of 29, 10 of 15 and, for three hosts, 6%. No formation energy was checked against a measurement. In r²SCAN+rVV10, and mostly in Mo and W dichalcogenides, a cell about twice as large moved formation energies and levels by 0.02 eV on average (under 1% of the mean energy or gap), though a shallow carrier's can move by 0.2. In that functional VASP repeated 49 formation energies to 0.02 eV on average (0.7% of their mean size), and 99 levels to under 0.01 eV (0.3% of the gap). In 59 cases from across this kind, a search with three times the starts found an HSE06 state that was over 0.1 eV lower (4% of a typical gap) at 10 of 195 charges, by up to 0.85 eV, though at none in a Mo or W dichalcogenide.", "definitions": "A defect counts as named while its guests stay near their sites and no other atom leaves its own by most of a bond. Other defects of the same atoms, such as swaps, weren't searched in full. Charge transition levels are thermodynamic, between the lowest shapes and spins found at each charge, and include the weakly screened energy of charging a sheet in vacuum. Of the band gaps, only the screened hybrid's and G₀W₀'s have that energy too, so a level just beyond another method's edge (a negative depth) can be inside a free sheet's gap. The screened hybrid's depths can be a few tenths of an eV too large, as its gap is mostly wider than G₀W₀'s and lacks spin–orbit coupling. A substrate or a dielectric would narrow the gap, and make donors and acceptors shallower. A carrier spreads over the cell if its mean weight on the outer half of the atoms is over 60% of that on all. A charge that is only such a carrier isn't counted, and a method that doesn't hold a charge has no value for its levels. A defect that is positive at mid-gap acts as a donor, and one that is negative as an acceptor, while a neutral one may still be a deep trap. There two charges are given where a level lies within 0.1 eV, and a neutral defect's spread carrier counts as given up. The screening length is 2π times the in-plane polarisability. One-electron levels are Kohn–Sham eigenvalues above that method's valence band, aligned by the far atoms with no charge correction. They're among the ten bands on either side of the last filled one, less those that spread over the cell. Without spin or spin–orbit coupling each holds two electrons. HSE06's solid reservoirs have r²SCAN+rVV10's cells, which are scaled to its own minimum unless they hold layers, chains or molecules. In a limit that is rich in one of the host's elements, the monolayer sets the other's, and no further compound is considered. A method in which the monolayer is unstable against its elements has no such limits. Heights count from the bent sheet, and nearest atoms are in Å from the defect's middle, with z along the normal. Moments are Hirshfeld's. A small v is a vacancy.", "notes": ["At the charge +2, r²SCAN+rVV10 didn't hold a further hole at the defect.", "At the charge -2, r²SCAN+rVV10 didn't hold a further electron at the defect.", "In the screened hybrid the charge +1 is stable over less than 0.15 eV, which is within the method's error."], "host_values": {"lattice_constants_Å": {"HSE06": [4.08], "r²SCAN+rVV10": [4.071], "rev-vdW-DF2": [4.098]}, "bonds_in_HSE06_Å": {"Sb–Sb": [2.85]}, "band_gap_eV": {"HSE06": 1.8, "screened hybrid": 2.53, "r²SCAN+rVV10": 1.5, "rev-vdW-DF2": 1.22, "r²SCAN+rVV10 with spin–orbit coupling": 1.23, "G₀W₀ from r²SCAN, on HSE06's structure": 2.48}, "valence_band_from_the_vacuum_eV": {"HSE06": -5.24, "screened hybrid": -5.63, "r²SCAN+rVV10": -5.07, "rev-vdW-DF2": -4.96, "r²SCAN+rVV10 with spin–orbit coupling": -4.8}, "static_screening_length_in_r²SCAN+rVV10_Å": 31.1}, "formation_energy_when_neutral_eV": {"from graphite and solid Sb (R-3m)": {"HSE06": 3.66, "r²SCAN+rVV10": 3.42, "rev-vdW-DF2": 3.37}, "with Sb from the monolayer itself": {"HSE06": 3.71, "r²SCAN+rVV10": 3.61, "rev-vdW-DF2": 3.57}}, "charge_with_the_Fermi_level_at_mid_gap": {"HSE06": "0", "screened hybrid": "0", "r²SCAN+rVV10": "0", "rev-vdW-DF2": "0"}, "charges_stable_within_the_gap": {"HSE06": [0, -1], "screened hybrid": [1, 0, -1]}, "charge_transition_levels": [{"transition": "(+1/0)", "from_the_vacuum_eV": {"HSE06": -5.42, "screened hybrid": -5.5, "r²SCAN+rVV10": -5.41, "rev-vdW-DF2": -5.27, "r²SCAN+rVV10 with spin–orbit coupling": -5.37}, "above_the_valence_band_eV": {"HSE06": -0.18, "screened hybrid": 0.13, "r²SCAN+rVV10": -0.34, "rev-vdW-DF2": -0.31, "r²SCAN+rVV10 with spin–orbit coupling": -0.57}, "below_the_conduction_band_eV": {"HSE06": 1.98, "screened hybrid": 2.39, "r²SCAN+rVV10": 1.84, "rev-vdW-DF2": 1.53, "r²SCAN+rVV10 with spin–orbit coupling": 1.8}}, {"transition": "(0/-1)", "from_the_vacuum_eV": {"HSE06": -3.72, "screened hybrid": -3.72, "r²SCAN+rVV10": -3.75, "rev-vdW-DF2": -3.93, "r²SCAN+rVV10 with spin–orbit coupling": -3.76}, "above_the_valence_band_eV": {"HSE06": 1.52, "screened hybrid": 1.91, "r²SCAN+rVV10": 1.32, "rev-vdW-DF2": 1.03, "r²SCAN+rVV10 with spin–orbit coupling": 1.05}, "below_the_conduction_band_eV": {"HSE06": 0.28, "screened hybrid": 0.62, "r²SCAN+rVV10": 0.18, "rev-vdW-DF2": 0.19, "r²SCAN+rVV10 with spin–orbit coupling": 0.19}}], "agreement_of_the_methods": "HSE06, r²SCAN+rVV10 and rev-vdW-DF2 agree on the sign of the formation energy from the elements, and span 0.29 eV, or 8% of the largest. HSE06, screened hybrid, r²SCAN+rVV10 and rev-vdW-DF2 agree on its charge at mid-gap. From the vacuum, the 4 functionals' (+1/0) levels span 0.23 eV, or 13% of HSE06's gap. From the vacuum, the 4 functionals' (0/-1) levels span 0.21 eV, or 12% of HSE06's gap.", "states": [{"charge": 1, "method": "HSE06", "net_spin_μB": 0, "structure": "One C lies 1.07 Å inwards from a site of Sb, with 3 Sb at 2.15 Å. The sheet bends by 0.2 Å across the cell.", "Bader_charges_e": ["C -1.15"], "one_electron_levels_in_the_gap_eV": {"HSE06": ["0.46: empty, 69% on Sb, 31% on C", "1.62: empty, 95% on Sb, 5% on C"], "r²SCAN+rVV10 with spin–orbit coupling": ["1.05 (×2): empty"]}, "charge_correction_eV": 0.6, "nearest_atoms": ["C 0.00 0.00 -0.30", "Sb -1.81 -1.04 -0.77", "Sb 1.81 -1.04 -0.80", "Sb 0.00 2.09 -0.79", "Sb -3.99 0.07 0.77", "Sb -2.05 3.43 0.75", "Sb 3.99 0.07 0.72", "Sb 2.06 3.42 0.73", "Sb -1.93 -3.50 0.74", "Sb 1.94 -3.50 0.71"]}, {"charge": 0, "method": "HSE06", "net_spin_μB": 1, "structure": "One C lies 1.05 Å inwards from a site of Sb, with 3 Sb at 2.17 Å. The sheet bends by 0.1 Å across the cell.", "largest_moments_μB": ["C 0.55"], "Bader_charges_e": ["C -1.19"], "one_electron_levels_in_the_gap_eV": {"HSE06": ["0.01: up, filled, 75% on Sb, 25% on C", "1.37: down, empty, 71% on Sb, 29% on C"], "r²SCAN+rVV10 with spin–orbit coupling": ["0.79: empty"]}, "nearest_atoms": ["C 0.00 0.00 -0.37", "Sb -1.80 -1.05 -0.97", "Sb 1.80 -1.05 -0.97", "Sb 0.00 2.09 -0.97", "Sb 1.93 -3.41 0.70", "Sb 1.99 3.38 0.69", "Sb -1.93 -3.41 0.70", "Sb -2.00 3.38 0.69", "Sb 3.93 0.04 0.67", "Sb -3.93 0.04 0.67"]}, {"charge": -1, "method": "HSE06", "net_spin_μB": 0, "structure": "One C lies 1.23 Å inwards from a site of Sb, with 3 Sb at 2.12 Å. Around a taken site of Sb, Sb–Sb has closed from 4.08 to 3.56 Å (×3). The sheet bends by 0.3 Å across the cell.", "Bader_charges_e": ["C -1.41"], "one_electron_levels_in_the_gap_eV": {"HSE06": ["0.89: filled, 67% on Sb, 33% on C"], "r²SCAN+rVV10 with spin–orbit coupling": ["0.57 (×2): filled"]}, "charge_correction_eV": 0.61, "nearest_atoms": ["C 0.00 0.00 -0.66", "Sb 1.78 -1.03 -1.18", "Sb -1.78 -1.03 -1.18", "Sb 0.00 2.06 -1.19", "Sb -3.88 0.02 0.59", "Sb 3.88 0.02 0.59", "Sb -1.96 3.35 0.58", "Sb 1.92 -3.37 0.58", "Sb 1.96 3.35 0.58", "Sb -1.92 -3.37 0.58"]}], "lowest_neutral_shapes_of_the_search": [{"method": "r²SCAN+rVV10, roughly, in the small cell", "above_the_lowest_eV": 0.0, "net_spin_μB": 1, "structure": "One C lies 1.02 Å inwards from a site of Sb, with 3 Sb at 2.17 and 2.19 (×2) Å."}, {"method": "r²SCAN+rVV10, roughly, in the small cell", "above_the_lowest_eV": 0.45, "net_spin_μB": 1, "structure": "One Sb lies 0.32 Å beyond the sheet's outer plane of atoms, with 1 C at 2.10 Å and 2 Sb at 2.96 Å. One C lies 0.88 Å inwards and 0.10 Å sideways from a site of Sb, with 3 Sb at 2.10 and 2.16 (×2) Å. A site of Sb is empty, and around it Sb–Sb is 4.42 Å, against 4.07 Å in the perfect sheet. Those two sites are 2.85 Å apart."}, {"method": "r²SCAN+rVV10, roughly, in the small cell", "above_the_lowest_eV": 0.94, "net_spin_μB": 1, "structure": "One Sb lies 0.28 Å outwards and 1.14 Å sideways from a site of Sb, with 1 C at 2.09 Å and 2 Sb at 2.91 and 3.00 Å. From it, that site's other neighbours are 1 Sb at 3.66 Å. One C lies 0.16 Å from the sheet's middle plane, in a hollow, with 3 Sb at 2.09 and 2.17 (×2) Å. A site of Sb is empty, and around it Sb–Sb is 4.48 Å, against 4.07 Å in the perfect sheet. Those two sites are 2.86 Å apart."}], "run_times": ["r²SCAN+rVV10 single point in our DFT code (24 atoms): 11 s on 4 vCPUs (AMD EPYC).", "r²SCAN+rVV10 rough relaxations of the search, up to eight in turn, in our DFT code, 15 runs (24 atoms): 33 to 1,584 s each on 4 vCPUs (AMD EPYC, Intel Xeon).", "relaxations with a learned potential, and not DFT (24 atoms): 11 s on one shared H100.", "relaxations with the learned potential PET-MAD, and not DFT (24 atoms): 44 s on 16 vCPUs (Intel Xeon).", "r²SCAN+rVV10 single point in our DFT code, 5 runs (72 atoms): 30 to 86 s each on 16 vCPUs (AMD EPYC).", "r²SCAN+rVV10 relaxation in our DFT code, 5 runs (72 atoms): 58 to 281 s each on 16 vCPUs (AMD EPYC, Intel Xeon).", "HSE06 single point in our DFT code (72 atoms): 15 s on one H200.", "HSE06 relaxation in our DFT code, 3 runs (72 atoms): 16 to 18 s each on one H200.", "HSE06 search for a lower electronic state in our DFT code, 3 runs (72 atoms): 25 to 38 s each on one H200.", "r²SCAN+rVV10 search for a lower electronic state in our DFT code, 3 runs (72 atoms): 118 to 182 s each on 16 vCPUs (AMD EPYC).", "screened hybrid single point in our DFT code (72 atoms): 30 s on one H200.", "screened hybrid single point with a search for a lower electronic state in our DFT code, 3 runs (72 atoms): 46 to 87 s each on one H200.", "rev-vdW-DF2 single point in our DFT code (72 atoms): 29 s on 16 vCPUs (AMD EPYC).", "rev-vdW-DF2 relaxation with a search for a lower electronic state in our DFT code, 3 runs (72 atoms): 60 to 117 s each on 16 vCPUs (AMD EPYC).", "r²SCAN+rVV10 spin–orbit single point in our DFT code (72 atoms): 15 s on one H200.", "r²SCAN+rVV10 spin–orbit single point with a search for a lower electronic state in our DFT code, 3 runs (72 atoms): 10 to 25 s each on one H200."]}